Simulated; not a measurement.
{"conductor": "Mo (bcc)", "boundary": "Σ5 (310)[001] symmetric tilt boundary", "disorientation_deg": 36.9, "guest": "Zn", "series": ["The resistance that guests add to the Σ5 (310)[001] symmetric tilt boundary of Mo (bcc)", "The resistance that Zn adds to conductors' grain boundaries"], "method": "Landauer transmission at zero bias between two semi-infinite perfect crystals, from plane-wave PAW DFT in our DFT code, in r²SCAN, PBEsol and LAK (the meta-GGA of Lebeda, Aschebrock and Kümmel), all on one structure. The junction's potential comes from a slab of 49 atoms, with about 15 Å or more of each crystal, k-points that span 38 Å or more, a Gaussian smearing of 0.1 eV and no search for lower electronic states. Each crystal's potential comes from a bulk run of its own. The plane waves fade out smoothly around 450 eV in r²SCAN, 300 eV in PBEsol and 570 eV in LAK. The conductance per area, G, is averaged over the electrons' energies at 300 K, with the atoms at rest, and is summed over 1,532 inequivalent k-points in r²SCAN, which the program refined. With G₁ and G₂ the perfect crystals' ballistic conductances, the specific resistance is 1/G − (1/G₁ + 1/G₂)/2, a formula that takes the arriving electrons' directions to be randomised. 1 fΩ m² is 10⁻¹⁵ Ω m². Those sizes and methods are of the cell with 6.37 guests per nm². The clean boundary has the same cutoffs, in its own repeat.", "structure_found_by": "The clean boundary is flat, ordered and at 0 K. 1,734 trials on interatomic potentials, ranked by the learned potential PET-MAD, proposed its forms. r²SCAN relaxed the best in a periodic bicrystal, whose boundaries are about 13 Å apart, and this is the lowest that ended soundly, or the simplest that ties with it. It was then set between two perfect crystals at r²SCAN's lattice, which were held at the offset of that bicrystal's grains, and r²SCAN relaxed the 19 Å between them again, in a slab with about 7 Å or more of each. At 1.27 guests per nm², a learned potential proposed the guest's sites, r²SCAN relaxed 6 of them, and the lowest sound one was taken. Each denser cell starts from that site in a smaller repeat, with no new search, so it needn't be the lowest form at its coverage, and whether it would form wasn't calculated. Every cell was relaxed as a bicrystal with guests at one of its two boundaries, whose grains could part and slide, and then between perfect crystals as the clean one was. The guests are an ordered array, and not a random one. The dilute guest had no moment over 0.1 μB, so no cell has spin.", "tests": "On 15 ordered grain boundaries in 11 conductors, 25 Å of each crystal in the slab changed the resistance by at most 0.5%. Relaxing a region about 10 Å thicker around each of those boundaries changed its resistance by at most 2%. As a second code, SIESTA with TBtrans repeated 200 of our smaller ordered boundaries in PBEsol, on the same structures and by the same formula. Of those, 95 had a guest, and 183 were drawn at random. It gave no result on 2 more. Our DFT code's whole resistance differed from SIESTA's by a median 1.3%, and by at most 20%. In seven null tests, in which the guest was the host's own atom in a shaken supercell, the resistance came within 1.5% of the clean boundary's, and our margin for a real change is twice that. Without the refined run, what the guests add in the main method moved by a median 0.2% of the clean boundary's resistance, and by at most 3%, in 51 cells of 19 cases. A null test at copper's coherent twin was then 3.6% off, so without that run the margin is 7% at a boundary that reflects under a tenth.", "lab_check": "We found no usable measurement of what a known amount of an impurity adds to a boundary's resistance. On elemental metals' clean boundaries this method missed its lab check, as in earlier studies, since real polycrystals resisted up to several times as much.", "the_dilute_site": {"about": "In r²SCAN, PBEsol and RPBE, on r²SCAN's structures, scaled to each method's lattice, at a fixed length and at 0 K. A negative energy favours the boundary over the guest's lowest site in the bulk. In 20 tests, twice the area moved such an energy by about 0.04 eV on average (3 to 6% of the mean size), and by 0.2 eV at most. The lab check above isn't of these energies.", "sort": "in place of Mo", "distance_from_the_boundary's_plane_A": 1.27, "segregation_energy_eV": {"r²SCAN": -0.36, "PBEsol": -0.3, "RPBE": -0.3}}, "by_coverage": [{"guests_per_nm2": 1.27, "guests'_spacing_along_their_rows_and_between_those_A": [9.3, 8.4], "doubts": ["Some of these results are doubtful; see the notes after them."], "results": {"r²SCAN": {"specific_resistance_fOhm_m2": 0.82, "conductance_per_fOhm_m2": 0.6114, "perfect_crystal's_ballistic_conductance_per_fOhm_m2": 1.23, "percent_of_channels_reflected": 50.2, "program's_estimate_of_the_k_sum's_error_in_the_conductance_percent": 0.8}, "PBEsol": {"specific_resistance_fOhm_m2": 0.781, "conductance_per_fOhm_m2": 0.6364, "perfect_crystal's_ballistic_conductance_per_fOhm_m2": 1.27, "percent_of_channels_reflected": 49.7, "program's_estimate_of_the_k_sum's_error_in_the_conductance_percent": 0.8}, "LAK": {"specific_resistance_fOhm_m2": 0.866, "conductance_per_fOhm_m2": 0.5842, "perfect_crystal's_ballistic_conductance_per_fOhm_m2": 1.18, "percent_of_channels_reflected": 50.6, "program's_estimate_of_the_k_sum's_error_in_the_conductance_percent": 0.7}}, "clean_boundary's_specific_resistance_fOhm_m2": {"r²SCAN": 0.668, "PBEsol": 0.638, "LAK": 0.703}, "added_resistance_fOhm_m2": {"r²SCAN": 0.152, "PBEsol": 0.144, "LAK": 0.163}, "added_as_percent_of_the_clean": {"r²SCAN": 23, "PBEsol": 23, "LAK": 23}, "agreement": "All 3 methods with a value have it raise the resistance, by 23%.", "in_r²SCAN": {"guest's_neighbours_within_1.25_times_its_shortest_bonds_A": {"Mo": [2.57, 2.65, 2.66, 2.7, 2.71, 2.72, 2.96, 2.99, 3.01, 3.03, 3.24, 3.26]}, "widening_over_the_clean_boundary_A": -0.01, "grains'_slide_from_the_start_A": 0.05, "largest_change_in_a_distance_under_3.5_A_from_the_start_A": 0.03, "guest's_Bader_charge_e": -0.26}, "notes_on_the_results": {"doubts": ["In r²SCAN and PBEsol and LAK this cell or the clean one lacks the second, refined self-consistent run, so their difference is less sure."]}}, {"guests_per_nm2": 3.19, "guests'_spacing_along_their_rows_and_between_those_A": [5.2, 6.0], "doubts": ["Some of these results are doubtful; see the notes after them."], "results": {"r²SCAN": {"specific_resistance_fOhm_m2": 0.932, "conductance_per_fOhm_m2": 0.5724, "perfect_crystal's_ballistic_conductance_per_fOhm_m2": 1.23, "percent_of_channels_reflected": 53.4, "program's_estimate_of_the_k_sum's_error_in_the_conductance_percent": 0.7}, "PBEsol": {"specific_resistance_fOhm_m2": 0.895, "conductance_per_fOhm_m2": 0.5936, "perfect_crystal's_ballistic_conductance_per_fOhm_m2": 1.27, "percent_of_channels_reflected": 53.1, "program's_estimate_of_the_k_sum's_error_in_the_conductance_percent": 0.7}, "LAK": {"specific_resistance_fOhm_m2": 0.978, "conductance_per_fOhm_m2": 0.5487, "perfect_crystal's_ballistic_conductance_per_fOhm_m2": 1.18, "percent_of_channels_reflected": 53.6, "program's_estimate_of_the_k_sum's_error_in_the_conductance_percent": 0.7}}, "clean_boundary's_specific_resistance_fOhm_m2": {"r²SCAN": 0.668, "PBEsol": 0.638, "LAK": 0.703}, "added_resistance_fOhm_m2": {"r²SCAN": 0.264, "PBEsol": 0.257, "LAK": 0.274}, "added_as_percent_of_the_clean": {"r²SCAN": 40, "PBEsol": 40, "LAK": 39}, "agreement": "All 3 methods with a value have it raise the resistance, by 39% to 40%.", "in_r²SCAN": {"guest's_neighbours_within_1.25_times_its_shortest_bonds_A": {"Mo": [2.54, 2.59, 2.63, 2.68, 2.68, 2.7, 2.87, 2.88, 2.93, 2.98]}, "widening_over_the_clean_boundary_A": -0.07, "grains'_slide_from_the_start_A": 0.34, "largest_change_in_a_distance_under_3.5_A_from_the_start_A": 0.25, "guest's_Bader_charge_e": -0.32}, "notes_on_the_results": {"doubts": ["In r²SCAN and PBEsol and LAK this cell or the clean one lacks the second, refined self-consistent run, so their difference is less sure."]}}, {"guests_per_nm2": 6.37, "guests'_spacing_along_their_rows_and_between_those_A": [3.2, 5.0], "doubts": ["Some of these results are doubtful; see the notes after them."], "results": {"r²SCAN": {"specific_resistance_fOhm_m2": 1.28, "conductance_per_fOhm_m2": 0.4772, "perfect_crystal's_ballistic_conductance_per_fOhm_m2": 1.23, "percent_of_channels_reflected": 61.1, "program's_estimate_of_the_k_sum's_error_in_the_conductance_percent": 0.8}, "PBEsol": {"specific_resistance_fOhm_m2": 1.23, "conductance_per_fOhm_m2": 0.4958, "perfect_crystal's_ballistic_conductance_per_fOhm_m2": 1.27, "percent_of_channels_reflected": 60.8, "program's_estimate_of_the_k_sum's_error_in_the_conductance_percent": 0.8}, "LAK": {"specific_resistance_fOhm_m2": 1.35, "conductance_per_fOhm_m2": 0.4554, "perfect_crystal's_ballistic_conductance_per_fOhm_m2": 1.19, "percent_of_channels_reflected": 61.6, "program's_estimate_of_the_k_sum's_error_in_the_conductance_percent": 0.7}}, "clean_boundary's_specific_resistance_fOhm_m2": {"r²SCAN": 0.668, "PBEsol": 0.638, "LAK": 0.703}, "added_resistance_fOhm_m2": {"r²SCAN": 0.613, "PBEsol": 0.589, "LAK": 0.649}, "added_as_percent_of_the_clean": {"r²SCAN": 92, "PBEsol": 92, "LAK": 92}, "agreement": "All 3 methods with a value have it raise the resistance, by 92%.", "in_r²SCAN": {"guest's_neighbours_within_1.25_times_its_shortest_bonds_A": {"Mo": [2.56, 2.56, 2.56, 2.6, 2.6, 2.61, 2.61, 2.67, 2.95], "Zn": [3.15, 3.15]}, "widening_over_the_clean_boundary_A": -0.27, "grains'_slide_from_the_start_A": 0.99, "largest_change_in_a_distance_under_3.5_A_from_the_start_A": 0.59, "guest's_Bader_charge_e": -0.47}, "notes_on_the_results": {"doubts": ["From its start at the searched site the grains slid by 1.0 Å, and neighbours' distances changed by up to 0.6 Å. So the boundary has changed its form, and the added resistance includes that.", "In r²SCAN and PBEsol and LAK this cell or the clean one lacks the second, refined self-consistent run, so their difference is less sure."]}}], "the_boundary": {"about": "In r²SCAN, for the clean boundary in the periodic bicrystal. A bond joins atoms within 3.8 Å. An atom is disturbed if its neighbours lie, as a root mean square, over a tenth of the shortest bond from their places in either grain.", "lattice_constants_A": [3.151, 3.151, 3.151], "energy_J_m2": 1.835, "excess_volume_A3_per_A2": 0.24, "repeat's_area_A2": 15.7, "the_boundary's_plane_is": "no mirror or glide plane", "disturbed_atoms_per_nm2": 31.9, "net_bonds_missing_per_nm2": 12.7, "shortest_distances_A": {"bicrystal": {"Mo–Mo": 2.53}, "bulk": {"Mo–Mo": 2.73}}}, "structure_at_6.37_guests_per_nm2": {"guest's_place_among_the_atoms_between_counted_from_0": 8, "repeat_in_the_plane_A": [[3.1508, 0.0, 0.0], [1.5754, 4.9818, 0.0]], "lower_crystal": {"fills_the_heights_below_A": 3.616, "vectors_A": [[3.1508, 0.0, 0.0], [-1.5754, 4.9818, 0.0], [-1.5754, 1.9927, 0.9964]], "atoms_A": [["Mo", 1.245, 3.511, 7.103]]}, "atoms_between_A": [["Mo", 1.246, 2.514, 4.109], ["Mo", 2.821, 4.51, 5.123], ["Mo", 2.822, 1.517, 6.11], ["Mo", 1.247, 3.5, 7.096], ["Mo", 1.247, 0.536, 8.104], ["Mo", 2.823, 2.499, 9.119], ["Mo", 4.399, 4.565, 10.006], ["Mo", 1.248, 1.325, 11.277], ["Zn", 2.824, 3.378, 11.64], ["Mo", 4.399, 4.825, 13.123], ["Mo", 2.824, 2.741, 14.123], ["Mo", 1.248, 0.795, 15.033], ["Mo", 1.249, 3.765, 16.063], ["Mo", 2.824, 1.77, 17.06], ["Mo", 2.823, 4.771, 18.036], ["Mo", 1.247, 2.775, 19.04], ["Mo", 2.822, 0.775, 20.044], ["Mo", 2.822, 3.765, 21.033], ["Mo", 1.246, 1.774, 22.032]], "upper_crystal": {"fills_the_heights_above_A": 22.532, "vectors_A": [[-3.1508, 0.0, 0.0], [1.5754, -4.9818, 0.0], [1.5754, -1.9927, 0.9964]], "atoms_A": [["Mo", 1.245, 2.767, 19.045]]}}, "run_times": ["r²SCAN relaxation between two leads, in our DFT code, 2 runs (33 atoms): 31 to 60 s each on 16 vCPUs (AMD EPYC, AMD EPYC 9R45).", "r²SCAN relaxation of a bicrystal and its third vector, in our DFT code (130 atoms): 309 s on 32 vCPUs (Intel Xeon).", "r²SCAN relaxation of a bicrystal and its third vector, in our DFT code (130 atoms): 11 s on one H200.", "r²SCAN relaxation between two leads, in our DFT code, 2 runs (66 to 165 atoms): 178 to 864 s each on 32 vCPUs (AMD EPYC 9755).", "r²SCAN transmission in our DFT code, 2 runs (98 to 245 atoms): 2,217 to 7,362 s each on 32 vCPUs (AMD EPYC 9755).", "PBEsol transmission in our DFT code, 2 runs (98 to 245 atoms): 919 to 8,004 s each on 32 vCPUs (AMD EPYC, Intel Xeon).", "LAK transmission in our DFT code, in which at least one calculation stopped for want of memory: 969 s on 32 vCPUs (AMD EPYC 9755).", "LAK transmission in our DFT code, 2 runs (98 to 245 atoms): 1,311 to 30,240 s each on 32 vCPUs (AMD EPYC, Intel Xeon).", "r²SCAN transmission in our DFT code, 2 runs (49 atoms): 608 to 1,728 s each on 16 vCPUs (AMD EPYC, AMD EPYC 9755).", "PBEsol transmission in our DFT code, 2 runs (49 atoms): 558 to 1,447 s each on 16 vCPUs (AMD EPYC, AMD EPYC 9755).", "LAK transmission in our DFT code, 2 runs (49 atoms): 961 to 1,886 s each on 16 vCPUs (AMD EPYC, AMD EPYC 9755).", "r²SCAN relaxation of a bicrystal and its third vector, in our DFT code, 4 runs (26 to 52 atoms): 18 to 222 s each on 16 vCPUs (AMD EPYC, Intel Xeon)."]}